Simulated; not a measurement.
{"material": "amorphous Ta₀.₆La₀.₄O₂.₁ on AlGaAs₂", "family": "amorphous insulators on silicon, germanium and other cubic channels", "design": {"channel": "AlGaAs2", "host": "Ta", "guest": "La", "share": 0.4, "nitrogen": 0}, "what": "one periodic stack of amorphous Ta₀.₆La₀.₄O₂.₁ and AlGaAs₂(001), with two interfaces", "formula": "Al24Ga24La16Ta24As40O96", "method": "A stack is periodic, with two abrupt interfaces on AlGaAs₂(001), and has no native oxide, interlayer, hydrogen or fixed charge. Both of the channel's faces end in Al and Ga. The insulator has just enough extra anions to take the electrons of the faces' cut bonds. The channel is an unstrained, ordered cell of eight atoms, and not a random alloy. The insulator was melted and quenched between the faces by the learned potential PET-MAD, with every mass set to 25 u, under restraints that keep the channel whole, its back bonds free of anions, the anions apart and the film unpolarised. Then r²SCAN relaxed it for up to about eight steps at one k-point, with the channel's inner planes held, and lined up the two sides by the potentials at their atoms. The insulator's edges are medians over 6 cells of the glass alone, which PET-MAD quenched and r²SCAN relaxed. They are from PBE0 with 1/ε∞ of exact exchange, in one snapshot of PET-MAD's zero-point and 300 K vibrations. The channel's edges are HSE06's at r²SCAN's lattice, with the valence edge raised as spin–orbit coupling raises r²SCAN's. The code is our DFT code, but for the channel's lattice and spin–orbit shift and the glass's ε∞, which are VASP's.", "check_against_measurements": {"summary": "This method failed its check, against internal photoemission from one group on 12 channels and photoemission from seven groups on silicon. Between channels, a change in the insulator's conduction edge over the channel's valence edge was 0.68 eV off (root mean square), where 0.5 was allowed and predicting no change gives 0.70. A change of insulator was 0.69 eV off for electrons, against 0.64, and 0.87 for holes, against 0.92. Without silica, both were about twice as far off as predicting no change. Against internal photoemission, the conduction edges of insulators other than silica lay 0.5 eV too low on silicon, on average, and 0.5 eV too high on germanium. Barriers for holes were 0.7 eV too high on average, and Al₂O₃'s and HfO₂'s on silicon 0.9 to 2.3 eV too high. Nine of the alloy channels weren't compared, SiGe among them. The channel's gap, which the barrier for electrons subtracts, is unchecked, as are the density, the permittivity and the bonds.", "properties": {}}, "caveats": ["The potential feels no long-range field, and it sets where the ions near the interface end up, and so the interface's dipole. Melting eight pairs again in r²SCAN moved their mean barriers by up to 0.7 eV, and the standard errors leave that out.", "A stack has a gap if r²SCAN gives it over 0.3 eV at its one k-point. The others are averaged in, and the mean is unsound if they are the majority.", "By our own rule, a cell is partly crystallised if its cations' strongest Bragg peak is over half a perfect crystal's. Glassy ones have 0.15 to 0.4 of it, and some lie between.", "The hybrid's gaps of these glasses can miss those of real films by about 2 eV either way. Silica's is 9.9 eV against a measured 8.9 (Afanas'ev and Stesmans, 2000)."], "this_stack": {"electron_barrier_ev": 1.128, "hole_barrier_ev": 3.001, "r2scan_gap_at_one_k_point_ev": 2.182}, "mean_of_all_stacks": {"electron_barrier_ev": 1.019, "hole_barrier_ev": 3.111, "percent_with_a_gap": 100.0}, "partly_crystallised": false, "strongest_bragg_peak_of_the_cations": 0.234, "mean_atom_of_the_channel_faces": {"bonds_to_insulator_anions": 2.125, "bonds_to_insulator_cations": 0.0, "bonds_along_the_face": 0.0, "share_with_under_four_bonds": 0.0}, "largest_force_left_ev_angstrom": 0.397, "quench_ps": 13.8, "structure_from_learned_potential": {"lattice_angstrom": [[11.347, 0.0, 0.0], [0.0, 11.347, 0.0], [0.0, 0.0, 32.767]], "sites_fractional": [["Al", 0.985, 0.9804, 0.4325], ["Ga", 0.2754, 0.272, 0.4278], ["Al", 0.9713, 0.4722, 0.4302], ["Ga", 0.2711, 0.7705, 0.4313], ["Al", 0.4903, 0.9777, 0.4342], ["Ga", 0.76, 0.267, 0.4289], ["Al", 0.464, 0.4787, 0.4352], ["Ga", 0.7911, 0.7755, 0.4279], ["As", 0.1237, 0.3739, 0.3894], ["As", 0.3845, 0.1229, 0.3907], ["As", 0.1274, 0.8756, 0.3892], ["As", 0.3725, 0.6217, 0.3899], ["As", 0.6171, 0.3821, 0.3911], ["As", 0.8752, 0.1244, 0.3901], ["As", 0.6322, 0.8754, 0.3904], ["As", 0.8824, 0.622, 0.3869], ["Al", 0.9995, 0.2472, 0.3462], ["Ga", 0.251, 0.0014, 0.3467], ["Al", 0.0058, 0.7507, 0.3455], ["Ga", 0.2476, 0.5018, 0.3458], ["Al", 0.5032, 0.251, 0.3463], ["Ga", 0.7501, 0.0027, 0.3462], ["Al", 0.5024, 0.7489, 0.3475], ["Ga", 0.7471, 0.5015, 0.3461], ["As", 0.1246, 0.125, 0.303], ["As", 0.3754, 0.375, 0.303], ["As", 0.1246, 0.625, 0.303], ["As", 0.3754, 0.875, 0.303], ["As", 0.6246, 0.125, 0.303], ["As", 0.8754, 0.375, 0.303], ["As", 0.6246, 0.625, 0.303], ["As", 0.8754, 0.875, 0.303], ["Al", 0.0, 0.0, 0.2597], ["Ga", 0.25, 0.25, 0.2597], ["Al", 0.0, 0.5, 0.2597], ["Ga", 0.25, 0.75, 0.2597], ["Al", 0.5, 0.0, 0.2597], ["Ga", 0.75, 0.25, 0.2597], ["Al", 0.5, 0.5, 0.2597], ["Ga", 0.75, 0.75, 0.2597], ["As", 0.1246, 0.375, 0.2164], ["As", 0.3754, 0.125, 0.2164], ["As", 0.1246, 0.875, 0.2164], ["As", 0.3754, 0.625, 0.2164], ["As", 0.6246, 0.375, 0.2164], ["As", 0.8754, 0.125, 0.2164], ["As", 0.6246, 0.875, 0.2164], ["As", 0.8754, 0.625, 0.2164], ["Al", 0.0, 0.25, 0.1731], ["Ga", 0.25, 0.0, 0.1731], ["Al", 0.0, 0.75, 0.1731], ["Ga", 0.25, 0.5, 0.1731], ["Al", 0.5, 0.25, 0.1731], ["Ga", 0.75, 0.0, 0.1731], ["Al", 0.5, 0.75, 0.1731], ["Ga", 0.75, 0.5, 0.1731], ["As", 0.1246, 0.125, 0.1299], ["As", 0.3754, 0.375, 0.1299], ["As", 0.1246, 0.625, 0.1299], ["As", 0.3754, 0.875, 0.1299], ["As", 0.6246, 0.125, 0.1299], ["As", 0.8754, 0.375, 0.1299], ["As", 0.6246, 0.625, 0.1299], ["As", 0.8754, 0.875, 0.1299], ["Al", 0.9953, 0.0038, 0.0849], ["Ga", 0.2517, 0.246, 0.087], ["Al", 0.997, 0.5022, 0.0896], ["Ga", 0.2506, 0.7501, 0.0848], ["Al", 0.5073, 0.9912, 0.0874], ["Ga", 0.7416, 0.2603, 0.0852], ["Al", 0.4943, 0.5066, 0.0843], ["Ga", 0.7542, 0.7475, 0.0848], ["As", 0.1131, 0.3716, 0.047], ["As", 0.3841, 0.1172, 0.0468], ["As", 0.1267, 0.8817, 0.0421], ["As", 0.3749, 0.6322, 0.0371], ["As", 0.6179, 0.3884, 0.0392], ["As", 0.8678, 0.1365, 0.0409], ["As", 0.6186, 0.8681, 0.0374], ["As", 0.9002, 0.6361, 0.0456], ["Al", 0.9664, 0.2901, 0.9981], ["Ga", 0.2756, 0.9841, 0.001], ["Al", 0.0487, 0.7616, 0.9859], ["Ga", 0.2158, 0.5139, 0.0051], ["Al", 0.4963, 0.2389, 0.0004], ["Ga", 0.7062, 0.0457, 0.0018], ["Al", 0.4658, 0.7705, 0.9797], ["Ga", 0.7749, 0.514, 0.0056], ["O", 0.2314, 0.0804, 0.9572], ["O", 0.4117, 0.4365, 0.6733], ["O", 0.4391, 0.1828, 0.6345], ["Ta", 0.2241, 0.2488, 0.9474], ["Ta", 0.9097, 0.8466, 0.6992], ["O", 0.1922, 0.4243, 0.9555], ["O", 0.5652, 0.4212, 0.914], ["O", 0.7864, 0.6873, 0.6452], ["O", 0.19, 0.9868, 0.8687], ["O", 0.8575, 0.3855, 0.9762], ["O", 0.9868, 0.8367, 0.6491], ["Ta", 0.3542, 0.3171, 0.636], ["O", 0.7424, 0.6899, 0.4748], ["O", 0.5201, 0.5576, 0.4768], ["Ta", 0.3582, 0.0438, 0.7457], ["Ta", 0.1121, 0.7115, 0.6291], ["Ta", 0.4555, 0.5039, 0.7247], ["O", 0.0178, 0.5802, 0.6426], ["Ta", 0.9311, 0.5796, 0.7696], ["O", 0.0056, 0.5191, 0.4796], ["O", 0.7935, 0.4161, 0.8716], ["O", 0.3514, 0.3723, 0.5829], ["O", 0.1539, 0.9867, 0.6235], ["O", 0.1995, 0.2802, 0.6486], ["Ta", 0.8645, 0.53, 0.6691], ["O", 0.2688, 0.0009, 0.521], ["La", 0.7739, 0.1543, 0.6252], ["O", 0.6381, 0.9992, 0.647], ["O", 0.371, 0.5495, 0.8648], ["O", 0.9288, 0.2857, 0.5377], ["Ta", 0.4912, 0.5625, 0.9006], ["O", 0.186, 0.2406, 0.5514], ["O", 0.3967, 0.8658, 0.448], ["O", 0.5561, 0.7653, 0.6458], ["Ta", 0.8947, 0.4261, 0.5148], ["Ta", 0.6557, 0.7008, 0.6833], ["O", 0.1076, 0.8455, 0.9441], ["Ta", 0.5926, 0.868, 0.8819], ["O", 0.9515, 0.9138, 0.8748], ["O", 0.0462, 0.8048, 0.5774], ["O", 0.423, 0.0993, 0.8028], ["La", 0.1986, 0.7473, 0.746], ["O", 0.0496, 0.2187, 0.9603], ["O", 0.3186, 0.8993, 0.7674], ["Ta", 0.9271, 0.3385, 0.8528], ["O", 0.3766, 0.3383, 0.8204], ["O", 0.2113, 0.6512, 0.59], ["Ta", 0.6801, 0.0277, 0.7089], ["O", 0.7598, 0.797, 0.9028], ["O", 0.3769, 0.2772, 0.9694], ["O", 0.6675, 0.1135, 0.5607], ["O", 0.9016, 0.7124, 0.8001], ["O", 0.2368, 0.4768, 0.5204], ["O", 0.4811, 0.9215, 0.5779], ["O", 0.5112, 0.0012, 0.7189], ["La", 0.3981, 0.8424, 0.5208], ["O", 0.6319, 0.2325, 0.8056], ["O", 0.8639, 0.3765, 0.453], ["O", 0.3484, 0.8663, 0.9712], ["La", 0.8022, 0.6314, 0.8558], ["Ta", 0.1504, 0.103, 0.5129], ["O", 0.9223, 0.5947, 0.9149], ["Ta", 0.065, 0.5264, 0.9231], ["O", 0.5332, 0.0164, 0.4854], ["Ta", 0.5878, 0.1509, 0.5142], ["O", 0.422, 0.6556, 0.9425], ["O", 0.9054, 0.8096, 0.9756], ["O", 0.6999, 0.5305, 0.6891], ["La", 0.0417, 0.3399, 0.5997], ["O", 0.6147, 0.1658, 0.9765], ["La", 0.7204, 0.2945, 0.9263], ["O", 0.3724, 0.3759, 0.4585], ["O", 0.7366, 0.0473, 0.7612], ["O", 0.7234, 0.8334, 0.7108], ["O", 0.1081, 0.6192, 0.9748], ["O", 0.2093, 0.7398, 0.6728], ["O", 0.8662, 0.1982, 0.8841], ["O", 0.7335, 0.4743, 0.5263], ["La", 0.7585, 0.0649, 0.83], ["O", 0.1021, 0.5766, 0.7671], ["O", 0.5925, 0.6663, 0.8743], ["O", 0.4045, 0.2182, 0.7367], ["La", 0.0994, 0.098, 0.6824], ["Ta", 0.7468, 0.7967, 0.9587], ["La", 0.2068, 0.4761, 0.8227], ["Ta", 0.0707, 0.9225, 0.8374], ["O", 0.8928, 0.8754, 0.4516], ["O", 0.1549, 0.6031, 0.8857], ["O", 0.0271, 0.0443, 0.5463], ["O", 0.0424, 0.3806, 0.8942], ["O", 0.2389, 0.7378, 0.4854], ["O", 0.9729, 0.4855, 0.8235], ["O", 0.2575, 0.2386, 0.8939], ["Ta", 0.6458, 0.6061, 0.5074], ["O", 0.1018, 0.2908, 0.818], ["O", 0.8434, 0.9692, 0.5988], ["O", 0.86, 0.3953, 0.6367], ["O", 0.0722, 0.0618, 0.4652], ["O", 0.3304, 0.5392, 0.7561], ["O", 0.8839, 0.2446, 0.8041], ["Ta", 0.3065, 0.3358, 0.5231], ["O", 0.6961, 0.1872, 0.6944], ["O", 0.8508, 0.0033, 0.6873], ["O", 0.7145, 0.6362, 0.9707], ["O", 0.4656, 0.2563, 0.5241], ["La", 0.7643, 0.3254, 0.7493], ["La", 0.9829, 0.0064, 0.9397], ["Ta", 0.4761, 0.2603, 0.787], ["O", 0.9686, 0.5067, 0.557], ["O", 0.5221, 0.6521, 0.7189], ["La", 0.4268, 0.9727, 0.6431], ["O", 0.9798, 0.1496, 0.6238], ["O", 0.5491, 0.3999, 0.7542], ["O", 0.9091, 0.6796, 0.7161], ["La", 0.2616, 0.7798, 0.9071], ["O", 0.5859, 0.7158, 0.5428], ["O", 0.1392, 0.7853, 0.8209], ["La", 0.3803, 0.0827, 0.8715], ["Ta", 0.0114, 0.9628, 0.5955], ["O", 0.9154, 0.458, 0.7176], ["O", 0.9907, 0.0313, 0.8017], ["O", 0.6906, 0.2172, 0.4779], ["La", 0.1102, 0.6481, 0.5259], ["O", 0.6744, 0.8694, 0.8335], ["O", 0.1894, 0.1163, 0.7596], ["O", 0.5959, 0.0354, 0.8834], ["O", 0.4259, 0.8735, 0.8746], ["O", 0.0371, 0.8922, 0.7292], ["La", 0.6721, 0.8602, 0.5925], ["O", 0.2885, 0.0261, 0.6935], ["O", 0.7768, 0.9826, 0.9556], ["Ta", 0.0481, 0.1793, 0.7803], ["O", 0.7837, 0.5067, 0.7826], ["O", 0.9846, 0.2192, 0.7306], ["O", 0.2284, 0.231, 0.4805], ["O", 0.5758, 0.8315, 0.9451]]}, "structure_after_r2scan": {"lattice_angstrom": [[11.347, 0.0, 0.0], [0.0, 11.347, 0.0], [0.0, 0.0, 32.767]], "sites_fractional": [["Al", 0.9838, 0.984, 0.4357], ["Ga", 0.2743, 0.2704, 0.4283], ["Al", 0.9758, 0.4782, 0.4297], ["Ga", 0.2733, 0.7759, 0.4341], ["Al", 0.4946, 0.9825, 0.4337], ["Ga", 0.7624, 0.2716, 0.4282], ["Al", 0.4632, 0.4822, 0.4352], ["Ga", 0.7917, 0.7769, 0.4278], ["As", 0.1253, 0.3747, 0.3897], ["As", 0.3852, 0.1249, 0.3908], ["As", 0.1276, 0.8801, 0.3917], ["As", 0.37, 0.6261, 0.3907], ["As", 0.6181, 0.3859, 0.3911], ["As", 0.8766, 0.126, 0.3911], ["As", 0.6338, 0.8767, 0.3904], ["As", 0.8841, 0.6256, 0.3866], ["Al", 0.0004, 0.2481, 0.3463], ["Ga", 0.2515, 0.0018, 0.347], ["Al", 0.0088, 0.7545, 0.3459], ["Ga", 0.2489, 0.5029, 0.3459], ["Al", 0.5043, 0.2527, 0.3463], ["Ga", 0.7521, 0.0038, 0.3461], ["Al", 0.5023, 0.7498, 0.3477], ["Ga", 0.7489, 0.5035, 0.3459], ["As", 0.1246, 0.125, 0.303], ["As", 0.3754, 0.375, 0.303], ["As", 0.1246, 0.625, 0.303], ["As", 0.3754, 0.875, 0.303], ["As", 0.6246, 0.125, 0.303], ["As", 0.8754, 0.375, 0.303], ["As", 0.6246, 0.625, 0.303], ["As", 0.8754, 0.875, 0.303], ["Al", 0.0, 0.0, 0.2597], ["Ga", 0.25, 0.25, 0.2597], ["Al", 0.0, 0.5, 0.2597], ["Ga", 0.25, 0.75, 0.2597], ["Al", 0.5, 0.0, 0.2597], ["Ga", 0.75, 0.25, 0.2597], ["Al", 0.5, 0.5, 0.2597], ["Ga", 0.75, 0.75, 0.2597], ["As", 0.1246, 0.375, 0.2164], ["As", 0.3754, 0.125, 0.2164], ["As", 0.1246, 0.875, 0.2164], ["As", 0.3754, 0.625, 0.2164], ["As", 0.6246, 0.375, 0.2164], ["As", 0.8754, 0.125, 0.2164], ["As", 0.6246, 0.875, 0.2164], ["As", 0.8754, 0.625, 0.2164], ["Al", 0.0, 0.25, 0.1731], ["Ga", 0.25, 0.0, 0.1731], ["Al", 0.0, 0.75, 0.1731], ["Ga", 0.25, 0.5, 0.1731], ["Al", 0.5, 0.25, 0.1731], ["Ga", 0.75, 0.0, 0.1731], ["Al", 0.5, 0.75, 0.1731], ["Ga", 0.75, 0.5, 0.1731], ["As", 0.1246, 0.125, 0.1299], ["As", 0.3754, 0.375, 0.1299], ["As", 0.1246, 0.625, 0.1299], ["As", 0.3754, 0.875, 0.1299], ["As", 0.6246, 0.125, 0.1299], ["As", 0.8754, 0.375, 0.1299], ["As", 0.6246, 0.625, 0.1299], ["As", 0.8754, 0.875, 0.1299], ["Al", 0.9963, 0.0028, 0.0848], ["Ga", 0.2537, 0.2431, 0.087], ["Al", 0.9997, 0.4996, 0.0898], ["Ga", 0.2502, 0.7509, 0.0848], ["Al", 0.5063, 0.9915, 0.0868], ["Ga", 0.7423, 0.2589, 0.0856], ["Al", 0.4956, 0.5056, 0.0843], ["Ga", 0.7533, 0.7493, 0.0849], ["As", 0.1137, 0.366, 0.0481], ["As", 0.3789, 0.1112, 0.0456], ["As", 0.1252, 0.8799, 0.0421], ["As", 0.3727, 0.6287, 0.0375], ["As", 0.6195, 0.3851, 0.0393], ["As", 0.8667, 0.1343, 0.042], ["As", 0.6182, 0.8659, 0.0372], ["As", 0.9018, 0.6363, 0.0468], ["Al", 0.9721, 0.2791, 0.9987], ["Ga", 0.2717, 0.9765, 0.9974], ["Al", 0.0389, 0.7538, 0.9886], ["Ga", 0.2148, 0.5074, 0.0057], ["Al", 0.4929, 0.2357, 0.0009], ["Ga", 0.707, 0.0464, 0.0016], ["Al", 0.4559, 0.7591, 0.9791], ["Ga", 0.78, 0.51, 0.0071], ["O", 0.2492, 0.0699, 0.9504], ["O", 0.423, 0.4465, 0.6721], ["O", 0.4368, 0.2018, 0.6331], ["Ta", 0.224, 0.2405, 0.9465], ["Ta", 0.9079, 0.8418, 0.7062], ["O", 0.1829, 0.4142, 0.9571], ["O", 0.5507, 0.4148, 0.9126], ["O", 0.7515, 0.6749, 0.6471], ["O", 0.1606, 0.9472, 0.8627], ["O", 0.8709, 0.3851, 0.9774], ["O", 0.9675, 0.8091, 0.6544], ["Ta", 0.3565, 0.3392, 0.6331], ["O", 0.7411, 0.6853, 0.4728], ["O", 0.5144, 0.5626, 0.4773], ["Ta", 0.3503, 0.0513, 0.7466], ["Ta", 0.0907, 0.683, 0.6327], ["Ta", 0.4707, 0.5038, 0.7246], ["O", 0.9838, 0.5619, 0.6484], ["Ta", 0.921, 0.5813, 0.7696], ["O", 0.0072, 0.5245, 0.4796], ["O", 0.7882, 0.4209, 0.8733], ["O", 0.3611, 0.3894, 0.5795], ["O", 0.1191, 0.985, 0.6402], ["O", 0.1997, 0.3093, 0.6462], ["Ta", 0.8253, 0.5207, 0.6707], ["O", 0.2737, 0.0148, 0.5239], ["La", 0.7711, 0.1676, 0.624], ["O", 0.6434, 0.0079, 0.6493], ["O", 0.3536, 0.5624, 0.8648], ["O", 0.9358, 0.2952, 0.5369], ["Ta", 0.4816, 0.5572, 0.8984], ["O", 0.1873, 0.2542, 0.5528], ["O", 0.4004, 0.8717, 0.4478], ["O", 0.5446, 0.7849, 0.6558], ["Ta", 0.8903, 0.4311, 0.5129], ["Ta", 0.6412, 0.7114, 0.692], ["O", 0.0992, 0.8377, 0.9464], ["Ta", 0.579, 0.8569, 0.8834], ["O", 0.9528, 0.8413, 0.8727], ["O", 0.0615, 0.7947, 0.584], ["O", 0.4057, 0.1019, 0.8052], ["La", 0.2214, 0.7245, 0.7458], ["O", 0.0567, 0.1985, 0.9631], ["O", 0.3217, 0.8973, 0.7611], ["Ta", 0.9176, 0.3362, 0.8547], ["O", 0.3593, 0.3507, 0.8218], ["O", 0.1712, 0.5916, 0.5953], ["Ta", 0.6821, 0.0358, 0.7108], ["O", 0.7475, 0.7962, 0.9066], ["O", 0.3719, 0.2759, 0.9708], ["O", 0.6661, 0.1262, 0.5608], ["O", 0.9205, 0.7211, 0.8014], ["O", 0.246, 0.4854, 0.516], ["O", 0.4845, 0.9184, 0.5824], ["O", 0.5114, 0.017, 0.72], ["La", 0.4077, 0.8585, 0.5209], ["O", 0.6138, 0.236, 0.814], ["O", 0.8672, 0.3825, 0.4516], ["O", 0.3368, 0.8506, 0.9703], ["La", 0.8088, 0.6431, 0.86], ["Ta", 0.1489, 0.1109, 0.5174], ["O", 0.9093, 0.5893, 0.9212], ["Ta", 0.049, 0.5129, 0.928], ["O", 0.5382, 0.0225, 0.485], ["Ta", 0.592, 0.1596, 0.5131], ["O", 0.4182, 0.6428, 0.9426], ["O", 0.8972, 0.8076, 0.9769], ["O", 0.6606, 0.5297, 0.6953], ["La", 0.0332, 0.3671, 0.6004], ["O", 0.6138, 0.1659, 0.9773], ["La", 0.7152, 0.3028, 0.929], ["O", 0.3735, 0.3752, 0.4571], ["O", 0.7222, 0.0729, 0.7638], ["O", 0.717, 0.847, 0.7153], ["O", 0.1057, 0.6136, 0.9765], ["O", 0.1977, 0.7122, 0.6724], ["O", 0.8462, 0.196, 0.8865], ["O", 0.7283, 0.4734, 0.5248], ["La", 0.7315, 0.0701, 0.8342], ["O", 0.0877, 0.5628, 0.7621], ["O", 0.5907, 0.6589, 0.875], ["O", 0.397, 0.2266, 0.7403], ["La", 0.0992, 0.1425, 0.6839], ["Ta", 0.7359, 0.7943, 0.9627], ["La", 0.1913, 0.4786, 0.8235], ["Ta", 0.0486, 0.866, 0.8291], ["O", 0.89, 0.8774, 0.4529], ["O", 0.1327, 0.5857, 0.8879], ["O", 0.0455, 0.0395, 0.5566], ["O", 0.0248, 0.3676, 0.8989], ["O", 0.2452, 0.7499, 0.4895], ["O", 0.9681, 0.4819, 0.8245], ["O", 0.2544, 0.2329, 0.8926], ["Ta", 0.6435, 0.6082, 0.5067], ["O", 0.0861, 0.2774, 0.8231], ["O", 0.8439, 0.9647, 0.6028], ["O", 0.8189, 0.3944, 0.6354], ["O", 0.0622, 0.0619, 0.4723], ["O", 0.3346, 0.5295, 0.7522], ["O", 0.8702, 0.2357, 0.8082], ["Ta", 0.3093, 0.3417, 0.5217], ["O", 0.7044, 0.194, 0.6945], ["O", 0.8614, 0.0009, 0.6962], ["O", 0.7101, 0.6342, 0.9748], ["O", 0.4669, 0.2619, 0.5223], ["La", 0.7542, 0.3161, 0.7549], ["La", 0.972, 0.9822, 0.9325], ["Ta", 0.4609, 0.2646, 0.7921], ["O", 0.9537, 0.5211, 0.5556], ["O", 0.5111, 0.6667, 0.7275], ["La", 0.4341, 0.9961, 0.6458], ["O", 0.9721, 0.1819, 0.6275], ["O", 0.5473, 0.3964, 0.7588], ["O", 0.8628, 0.6748, 0.7192], ["La", 0.2457, 0.7573, 0.9062], ["O", 0.5932, 0.7203, 0.5435], ["O", 0.1586, 0.7465, 0.8174], ["La", 0.3472, 0.0541, 0.8731], ["Ta", 0.0086, 0.9483, 0.6019], ["O", 0.886, 0.4525, 0.7184], ["O", 0.9759, 0.0131, 0.8072], ["O", 0.6976, 0.2264, 0.4781], ["La", 0.1165, 0.6429, 0.5264], ["O", 0.6715, 0.8659, 0.8368], ["O", 0.1799, 0.1087, 0.7634], ["O", 0.5673, 0.0232, 0.8845], ["O", 0.4132, 0.8486, 0.8745], ["O", 0.0378, 0.8522, 0.7388], ["La", 0.6697, 0.8478, 0.5994], ["O", 0.2878, 0.0542, 0.6932], ["O", 0.7726, 0.9809, 0.9551], ["Ta", 0.0357, 0.1614, 0.7863], ["O", 0.7778, 0.5153, 0.7871], ["O", 0.9751, 0.2139, 0.7374], ["O", 0.226, 0.2329, 0.4815], ["O", 0.565, 0.8265, 0.9464]]}, "definitions": "The barrier for holes is the channel's valence edge less the insulator's, and that for electrons is the insulator's conduction edge less the channel's. By our own rule, the glass's valence edge passes over one filled level for every 20 anions, which in oxides usually puts it 0.2 to 0.7 eV under the highest, and with nitrogen can put it further. Its conduction edge passes over up to as many empty levels that are spread over fewer than ten atoms.", "run_times": ["r²SCAN and HSE06 on the channel's crystal in our DFT code (8 atoms): 41 s on 16 vCPUs (AMD EPYC).", "melt, quench and vibrations of the glass with PET-MAD, 6 runs (93 atoms): 1,301 to 1,402 s each on 4 vCPUs (AMD EPYC).", "r²SCAN relaxation of the glass in our DFT code, 6 runs (93 atoms): 274 to 782 s each on 16 vCPUs (AMD EPYC, Intel Xeon).", "levels of the glass in our DFT code, once with HSE06 and twice with dielectric-dependent PBE0, 6 runs (93 atoms): 253 to 1,895 s each on 16 vCPUs (AMD EPYC, Intel Xeon).", "melt and quench of the insulator on the channel with PET-MAD, 10 runs (224 atoms): 870 to 2,498 s each on 16 vCPUs (AMD EPYC, Intel Xeon).", "r²SCAN relaxation of the stack in our DFT code, 10 runs (224 atoms): 222 to 834 s each on 16 vCPUs (AMD EPYC, Intel Xeon)."]}